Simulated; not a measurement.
{"formula": "Ba2AuIn2", "space_group": "Amm2", "property": "orbital make-up of the electronic states", "method": {"name": "r²SCAN, with Löwdin's projections of the states", "program": "our DFT code", "known_error": "In our tests on 61 crystals, our DFT code and VASP agreed within 0.05 eV on a centre and 1 point on a share nine times in ten, but another choice of orbitals often changes a share by 10 to 60% of itself, and typically moves a centre by 0.1 eV, or by 0.3 for an early metal's d and 0.7 for a metal's p."}, "notes": ["Our DFT code projects the states on free atoms' orbitals, made orthogonal by Löwdin's method, and our own script averages over energy, so counts and shares are approximate.", "A shell's centre is the mean energy of the middle 80% of its filled states, over all its element's atoms, and its marks are the means around their 10% and 90% points. Its count includes its share of the bonds, so a formally empty shell has one too.", "Energies are from the Fermi level, and states are counted down to −12 eV, or −17 for Ba 5p, In 5s and In 5p. A shell may have gaps between its marks, so its centre is a mean and needn't be a level. Weight in a distant band can pull a mark far out, and the centre too.", "Densities of states are of both spins, and are converged to about 5%, except beside narrow peaks and in dips. Those at the Fermi level are averaged over about 0.1 eV, so beside a steep edge they take in its tail.", "The rest of the states lies in shells that aren't named, such as most elements' outer s, or in no orbital, as between the atoms. Most metals' empty p shells aren't projected on, so their neighbours' counts and shares take in part of that weight.", "The empty d shell of Ba is projected on for the shares, and not for the counts.", "The d shell of Ba is wide enough to take in part of the neighbours' states, so its weight at the Fermi level can be too high.", "These states are calculated without spin–orbit coupling, which would split Au 5d, Ba 5p and In 5p."], "values": {"filled_shells": {"Ba 5p": {"electrons_per_atom": 6.0, "centre_eV": -13.92, "lower_mark_eV": -14.3, "upper_mark_eV": -13.7}, "Au 5d": {"electrons_per_atom": 9.8, "centre_eV": -4.41, "lower_mark_eV": -4.9, "upper_mark_eV": -3.9}, "In 5s": {"electrons_per_atom": 1.6, "centre_eV": -5.1, "lower_mark_eV": -6.6, "upper_mark_eV": -2.2}, "In 5p": {"electrons_per_atom": 2.6, "centre_eV": -1.46, "lower_mark_eV": -6.2, "upper_mark_eV": -0.2}}, "states_at_the_fermi_level_per_eV_per_atom": 0.58, "mean_states_per_eV_per_atom_in_ranges_from_the_fermi_level": {"−1.5 to 0 eV": 0.64, "−0.3 to 0 eV": 0.76, "0 to 0.3 eV": 0.53, "0 to 1.5 eV": 0.65}, "shares_at_the_fermi_level_percent": {"In 5p": 53, "Ba 5d": 35, "Au 5d": 2, "In 5s": 2, "the rest": 7}, "states_at_the_fermi_level_per_eV_per_atom_of_its_element": {"Ba 5d": 0.52, "Au 5d": 0.065, "In 5s": 0.027, "In 5p": 0.78}}, "structure": {"cell": {"a": 4.391, "b": 4.919, "c": 15.593}, "sites": [["Ba", "2a", 0, 0, 0], ["Ba", "2a", 0, 0, 0.2444], ["Au", "2b", 0.5, 0, 0.4194], ["In", "2b", 0.5, 0, 0.6184], ["In", "2b", 0.5, 0, 0.8233]], "relaxed_in": "r²SCAN", "starting_structure": "a calculated one from the Alexandria database"}, "ground_state": {"method": "r²SCAN", "program": "our DFT code", "energy_above_hull_meV_per_atom": 107, "magnetic_order": "none"}, "notes_on_the_results": {"notes": ["Within 1.5 eV of the Fermi level the density of states, per eV and atom and averaged over about 0.1 eV, is highest (0.89) at −0.35 eV. Within 1.5 eV of the Fermi level it is lowest (0.30) at the lower end of that range."]}, "run_times": {"this_property": ["Our DFT code, r²SCAN single point with density of states, 2 runs (5 atoms, 8×8×8 k-mesh, 2,940-point k-mesh for the density of states): 45 to 60 s each on 16 vCPUs (Intel Xeon).", "Of these, the runs added for the analysis of the shells (methods run: r²SCAN) used 12 vCPU-minutes.", "Of these, the runs added for the analysis of the Fermi level (methods run: r²SCAN) used 16 vCPU-minutes.", "A calculation may also rest on runs that weren't added for it."]}}